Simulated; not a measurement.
{"material": "amorphous SiO₂/largely crystalline HfO₂ with an oxide layer of 50% C and 50% Y", "family": "dipole layers between amorphous silica and largely crystalline hafnia", "design": {"dopant": "Y", "codopant": "C", "share": 50}, "added_cations_1e14_per_cm2": {"C": 3.63, "Y": 3.63}, "method": "Learned potentials made this structure. NEP89 quenched the two films, and PET-MAD relaxed them, and then, with every mass set to 25 u, melted the middle of the stack at 5000 K, held it at 3200 K for 4.5 ps, cooled it to 1400 K in 9 ps and then to 100 K, and relaxed it. r²SCAN at 500 eV (PAW, Γ point, dipole correction) then relaxed it for up to 12 steps, towards 0.12 eV/Å. Atoms tagged 0 stayed where the potentials put them, and those tagged 2 moved as one body. The undoped stacks' and crystalline oxides' values were calculated beforehand in the DFT code, with the same PAW files. A threshold shift is the vacuum step of a blank, which is the same stack with a layer of HfO₂, less this stack's. In trials with C alone, no chain of bonds joined the silica to the hafnia in 12 of 16 cells. The shift of such a cell is that of two separate faces with the oxide between them, and not of a bonded gate stack. About half of the carbon was free CO₂.", "check_against_measurements": "This method missed its check: for six elements, differences between mean shifts were 0.32 V off, where 0.25 was allowed and predicting no change gives 0.44. That supports a large change's direction, and not its size. The other quantities are unchecked. No measured shift was compared for C. Measured with Y alone, in other stacks: −0.14 V for 0.1 nm of its oxide, and −0.22 V for 0.7 nm (Zheng et al., IEEE Transactions on Electron Devices, 2022).", "limits": "There is no silicon channel, gate metal or fixed charge, and the layer was put at the interface by hand. The potentials have no explicit long-range electrostatics. PET-MAD's energies favour large dipoles more than r²SCAN's do, so it probably exaggerates differences between layers. The slab's free faces can set its gap. The melt's height is fixed by an assumed volume for each oxide, which the added thickness mostly repeats.", "note": "This is one small glass. Its step scatters from glass to glass by 0.6 to 1.2 V, depending on the layer, so only the mean of many is a prediction. A state's shares are as the DFT code divides it among the atoms, and another division would give other shares.", "zero_of_the_shifts": "The blank only adds HfO₂ to HfO₂, which should shift nothing, yet its vacuum step lies 0.26 ± 0.05 V from that of the stack with no layer, for an unknown cause. So the zero of these shifts is unsure by about that much, and those from the blank were mostly more negative than the measured ones.", "threshold_shift_of_all_cells_V": {"mean": -0.481, "standard_error": 0.088, "cells": 124, "mean_from_the_stack_with_no_layer": -0.215}, "r2SCAN": {"vacuum_step_hafnia_less_silica_eV": -1.624, "slab_gap_eV": 3.049, "highest_filled_state_shares": {"O": 0.93, "Si": 0.07, "Hf": 0.0, "Y": 0.0, "C": 0.0}, "lowest_empty_state_shares": {"O": 0.4, "Si": 0.0, "Hf": 0.6, "Y": 0.0, "C": 0.0}, "threshold_shift_V": 0.036, "largest_force_left_eV_per_angstrom": 0.687, "dopants": {"C": {"effective_coordination_number": 2.46, "oxygen_bond_angstrom": 1.221, "share_of_its_oxygens_on_Si": 0.1, "share_of_its_oxygens_on_Hf": 0.3}, "Y": {"effective_coordination_number": 5.95, "oxygen_bond_angstrom": 2.27, "share_of_its_oxygens_on_Si": 0.11, "share_of_its_oxygens_on_Hf": 0.74}}, "Si_O_Si_bridges": 46, "oxygens_on_one_Si": 4, "O_O_bonds": 0}, "structure_from_the_learned_potentials": {"cell_angstrom": [10.5, 10.5, 30.0], "elements": "O Si O O Si O O O O O O O Si Si O O Si Si O O Si O O O O O O Si Si O Si Si O Si Si Si O Si O O O Si Si O O O O O Si Si O O Si Si O O O O O O Si O O O O Si O O O O Si O O O O Hf O O Hf O O O O O O O Hf O O O O O O Hf O O O O Hf O O O Hf Hf O O Hf Hf O O O O O O O O Hf O Hf O Hf Hf O Hf O Hf O Hf O Hf Hf O Hf O O Hf O Hf Hf O O Hf O Hf O O O Y O O O O O Y C C C Y O C O O Y O O O", "tags": "1110101000100111000001001001111110110001010111110001001000010100101100101222221122111122212121221122121111222111111212221222212121112121222112111111111111111111111111", "positions_angstrom": [[2.546, 5.523, 10.443], [1.815, 8.25, 12.308], [10.349, 2.025, 11.129], [10.174, 3.996, 5.366], [7.135, 0.712, 13.561], [6.128, 1.006, 5.843], [5.635, 1.247, 10.348], [4.032, 7.667, 8.467], [0.287, 7.834, 7.681], [8.171, 8.088, 8.031], [7.888, 9.901, 14.202], [9.475, 1.37, 5.757], [5.433, 10.312, 6.738], [3.325, 4.29, 9.704], [9.793, 8.216, 9.968], [9.25, 10.231, 11.327], [9.619, 8.668, 8.431], [2.504, 10.096, 6.999], [2.319, 4.42, 5.744], [2.261, 8.677, 6.197], [0.765, 8.012, 6.137], [6.972, 6.791, 10.096], [1.303, 0.606, 6.626], [10.314, 9.224, 5.526], [8.2, 7.822, 12.143], [5.412, 8.695, 6.42], [7.575, 3.194, 5.667], [2.274, 5.332, 12.067], [5.415, 10.396, 11.237], [4.835, 4.468, 10.455], [6.722, 7.689, 11.378], [8.899, 1.272, 11.133], [10.329, 4.226, 9.923], [4.936, 7.294, 7.163], [5.09, 5.223, 11.915], [0.804, 3.3, 10.823], [6.409, 2.52, 7.97], [6.594, 1.3, 9.031], [6.242, 6.45, 7.61], [2.281, 3.036, 10.086], [8.523, 5.543, 8.589], [9.467, 8.68, 11.464], [10.264, 0.127, 6.41], [8.085, 1.426, 9.713], [1.182, 4.123, 12.187], [2.571, 9.272, 13.181], [5.47, 6.855, 12.012], [6.531, 9.226, 10.966], [9.132, 2.937, 6.074], [0.816, 5.0, 5.998], [6.099, 10.469, 8.221], [2.138, 8.173, 10.646], [6.217, 2.586, 6.345], [9.75, 4.507, 8.463], [1.825, 6.668, 12.776], [9.269, 3.171, 7.678], [0.504, 5.069, 7.596], [4.152, 6.164, 6.286], [0.719, 6.55, 5.433], [4.146, 9.636, 10.603], [3.755, 4.588, 6.517], [3.721, 4.932, 12.718], [2.544, 9.824, 8.591], [3.454, 4.271, 8.081], [0.112, 8.384, 12.541], [7.463, 6.754, 8.603], [7.705, 5.935, 14.086], [7.984, 1.586, 12.431], [3.888, 0.28, 6.597], [4.923, 3.544, 6.018], [3.24, 8.744, 9.59], [9.679, 10.195, 7.873], [9.127, 0.67, 20.882], [2.748, 2.406, 22.614], [0.022, 2.398, 22.809], [4.152, 7.648, 23.104], [2.78, 0.649, 24.565], [8.032, 0.65, 24.566], [10.48, 4.161, 19.266], [6.92, 1.76, 14.784], [0.016, 5.894, 22.814], [8.026, 4.149, 24.58], [3.83, 4.089, 20.875], [6.495, 3.617, 17.459], [1.053, 2.423, 18.982], [4.013, 2.209, 18.884], [9.399, 4.145, 23.105], [2.776, 4.146, 24.575], [0.341, 0.643, 24.624], [9.007, 5.753, 18.824], [2.739, 5.892, 22.617], [3.86, 6.101, 18.97], [7.989, 5.892, 22.619], [7.792, 5.903, 20.452], [7.998, 2.408, 22.619], [0.022, 9.393, 22.806], [3.855, 0.665, 20.961], [9.688, 8.588, 16.521], [1.49, 2.397, 24.197], [8.028, 7.646, 24.57], [3.87, 7.638, 21.019], [5.587, 7.652, 24.634], [5.184, 7.63, 19.421], [10.17, 0.888, 19.02], [1.303, 0.348, 20.225], [6.644, 4.116, 20.489], [4.152, 4.149, 23.104], [6.74, 2.4, 24.202], [5.268, 9.397, 22.813], [9.164, 4.212, 20.979], [6.596, 0.856, 20.299], [8.944, 2.563, 18.99], [6.385, 0.665, 17.367], [1.449, 7.863, 20.05], [7.253, 7.874, 16.244], [0.337, 7.646, 24.629], [7.543, 2.176, 16.574], [5.592, 0.649, 24.627], [9.404, 7.644, 23.102], [5.585, 4.149, 24.633], [7.912, 9.254, 20.528], [4.158, 0.651, 23.101], [2.776, 7.646, 24.572], [6.736, 5.898, 24.205], [5.273, 2.401, 22.812], [7.776, 2.486, 20.604], [5.265, 5.9, 22.818], [2.605, 9.407, 20.547], [2.746, 9.396, 22.616], [2.435, 5.95, 20.4], [7.966, 9.513, 17.2], [1.372, 4.153, 20.76], [1.488, 9.393, 24.197], [9.097, 7.622, 20.908], [7.998, 9.396, 22.617], [2.58, 2.393, 20.436], [0.334, 4.144, 24.631], [9.409, 0.645, 23.099], [6.738, 9.398, 24.199], [1.3, 1.219, 15.349], [9.028, 0.834, 17.125], [1.484, 5.893, 24.201], [6.656, 9.089, 18.841], [5.153, 0.538, 18.973], [6.384, 4.644, 12.784], [9.69, 5.863, 16.209], [5.949, 4.946, 14.972], [5.058, 4.241, 18.985], [4.004, 9.349, 18.986], [9.224, 9.42, 18.929], [5.704, 0.298, 12.796], [3.867, 10.234, 15.592], [8.701, 3.907, 15.953], [7.298, 5.694, 16.69], [1.287, 0.642, 16.334], [9.742, 4.578, 16.387], [6.67, 5.199, 13.983], [8.798, 7.952, 14.565], [6.428, 6.147, 18.744], [4.05, 9.132, 15.261], [0.12, 3.992, 17.055], [4.31, 8.012, 15.103], [10.416, 7.434, 18.373], [1.179, 5.711, 18.803], [6.577, 7.611, 20.879], [1.257, 0.074, 17.365]]}, "structure_after_r2SCAN": {"cell_angstrom": [10.5, 10.5, 30.0], "elements": "O Si O O Si O O O O O O O Si Si O O Si Si O O Si O O O O O O Si Si O Si Si O Si Si Si O Si O O O Si Si O O O O O Si Si O O Si Si O O O O O O Si O O O O Si O O O O Si O O O O Hf O O Hf O O O O O O O Hf O O O O O O Hf O O O O Hf O O O Hf Hf O O Hf Hf O O O O O O O O Hf O Hf O Hf Hf O Hf O Hf O Hf O Hf Hf O Hf O O Hf O Hf Hf O O Hf O Hf O O O Y O O O O O Y C C C Y O C O O Y O O O", "tags": "1110101000100111000001001001111110110001010111110001001000010100101100101222221122111122212121221122121111222111111212221222212121112121222112111111111111111111111111", "positions_angstrom": [[2.427, 5.47, 10.404], [1.826, 8.157, 12.287], [10.358, 1.948, 11.078], [10.174, 3.996, 5.366], [7.001, 0.823, 13.472], [6.128, 1.006, 5.843], [5.624, 1.253, 10.33], [4.032, 7.667, 8.467], [0.287, 7.834, 7.681], [8.171, 8.088, 8.031], [7.663, 10.106, 14.354], [9.475, 1.37, 5.757], [5.433, 10.312, 6.738], [3.25, 4.264, 9.668], [9.828, 8.111, 9.939], [9.247, 10.186, 11.102], [9.619, 8.668, 8.431], [2.504, 10.096, 6.999], [2.319, 4.42, 5.744], [2.261, 8.677, 6.197], [0.765, 8.012, 6.137], [6.978, 6.813, 10.096], [1.303, 0.606, 6.626], [10.314, 9.224, 5.526], [8.207, 7.869, 12.114], [5.412, 8.695, 6.42], [7.575, 3.194, 5.667], [2.189, 5.267, 12.026], [5.368, 10.401, 11.204], [4.747, 4.485, 10.37], [6.704, 7.702, 11.375], [8.903, 1.232, 11.039], [10.306, 4.191, 9.928], [4.936, 7.294, 7.163], [5.027, 5.228, 11.807], [0.789, 3.231, 10.784], [6.409, 2.52, 7.97], [6.594, 1.3, 9.031], [6.242, 6.45, 7.61], [2.248, 2.983, 10.027], [8.523, 5.543, 8.589], [9.482, 8.672, 11.387], [10.264, 0.127, 6.41], [8.089, 1.445, 9.646], [1.18, 3.997, 12.174], [2.697, 8.991, 13.24], [5.458, 6.845, 11.992], [6.5, 9.236, 10.978], [9.132, 2.937, 6.074], [0.816, 5.0, 5.998], [6.099, 10.469, 8.221], [2.154, 8.122, 10.635], [6.217, 2.586, 6.345], [9.75, 4.507, 8.463], [1.573, 6.563, 12.694], [9.269, 3.171, 7.678], [0.504, 5.069, 7.596], [4.152, 6.164, 6.286], [0.719, 6.55, 5.433], [4.113, 9.637, 10.579], [3.755, 4.588, 6.517], [3.67, 5.0, 12.654], [2.544, 9.824, 8.591], [3.454, 4.271, 8.081], [0.126, 8.474, 12.493], [7.463, 6.754, 8.603], [7.838, 5.685, 13.675], [7.982, 1.473, 12.325], [3.888, 0.28, 6.597], [4.923, 3.544, 6.018], [3.23, 8.727, 9.569], [9.679, 10.195, 7.873], [8.962, 0.744, 20.241], [2.566, 2.428, 21.943], [-0.159, 2.42, 22.138], [3.971, 7.67, 22.433], [2.599, 0.672, 23.894], [7.85, 0.672, 23.895], [10.343, 4.165, 18.655], [6.758, 2.085, 14.438], [-0.166, 5.917, 22.142], [7.844, 4.171, 23.909], [3.66, 4.114, 20.226], [6.488, 3.627, 17.07], [0.895, 2.429, 18.388], [3.875, 2.216, 18.251], [9.217, 4.167, 22.434], [2.594, 4.169, 23.904], [0.16, 0.665, 23.953], [8.804, 5.714, 18.154], [2.558, 5.914, 21.946], [3.658, 6.119, 18.318], [7.808, 5.915, 21.948], [7.582, 5.919, 19.809], [7.817, 2.431, 21.948], [-0.159, 9.415, 22.134], [3.706, 0.677, 20.307], [9.737, 8.605, 16.021], [1.308, 2.42, 23.526], [7.847, 7.668, 23.899], [3.721, 7.666, 20.353], [5.406, 7.675, 23.963], [4.991, 7.657, 18.73], [10.016, 0.889, 18.393], [1.153, 0.351, 19.584], [6.444, 4.132, 19.889], [3.97, 4.171, 22.433], [6.559, 2.423, 23.53], [5.087, 9.419, 22.142], [8.987, 4.213, 20.316], [6.441, 0.815, 19.669], [8.766, 2.584, 18.305], [6.37, 0.722, 16.823], [1.28, 7.884, 19.533], [7.394, 7.705, 15.681], [0.156, 7.668, 23.958], [7.572, 2.241, 16.198], [5.41, 0.671, 23.956], [9.222, 7.666, 22.43], [5.403, 4.171, 23.962], [7.655, 9.322, 19.826], [3.976, 0.673, 22.43], [2.595, 7.668, 23.901], [6.554, 5.92, 23.534], [5.092, 2.424, 22.141], [7.585, 2.509, 19.937], [5.084, 5.923, 22.147], [2.463, 9.439, 19.896], [2.565, 9.418, 21.945], [2.275, 5.968, 19.77], [7.869, 9.543, 16.369], [1.214, 4.158, 20.142], [1.307, 9.415, 23.526], [8.914, 7.627, 20.176], [7.817, 9.418, 21.946], [2.43, 2.393, 19.78], [0.153, 4.167, 23.96], [9.227, 0.667, 22.428], [6.557, 9.42, 23.528], [0.802, 0.575, 14.544], [9.065, 0.843, 16.514], [1.303, 5.915, 23.53], [6.433, 9.09, 18.118], [5.005, 0.543, 18.295], [6.357, 4.517, 12.464], [9.85, 5.827, 15.547], [5.948, 4.994, 14.608], [4.855, 4.261, 18.342], [3.814, 9.386, 18.324], [8.997, 9.498, 18.316], [5.598, 0.331, 12.748], [3.833, 10.317, 15.458], [8.731, 3.921, 15.516], [7.322, 5.632, 16.294], [0.927, 0.275, 15.635], [9.833, 4.557, 15.81], [6.725, 5.082, 13.631], [9.165, 7.519, 14.274], [6.232, 6.147, 18.154], [3.932, 9.156, 15.464], [0.228, 3.973, 16.446], [4.106, 8.013, 15.647], [10.189, 7.53, 18.007], [0.949, 5.775, 18.255], [6.386, 7.658, 20.21], [1.123, -0.002, 16.764]]}, "run_times": ["melt and quench of 2 cells with the learned potential PET-MAD, 64 runs (166 atoms): 2,106 to 6,745 s each on 4 vCPUs (AMD EPYC, Intel Xeon).", "r²SCAN relaxation, 125 runs (166 atoms): 161 to 999 s each on 16 vCPUs (AMD EPYC, Intel Xeon).", "HSE06 single point, 4 runs (166 atoms): 435 to 1,223 s each on 16 vCPUs (AMD EPYC, Intel Xeon)."]}